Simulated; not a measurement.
{"formula": "Ag2Hf3OF12", "space_group": "R-3m", "property": "electric field gradients and quadrupole couplings", "method": {"name": "r²SCAN", "program": "dft", "known_error": "In our tests on 74 crystals, 83 quadrupole couplings of various elements lay typically 10% from the measured ones, and within 25% four times in five, though small ones can be far off."}, "notes": ["The gradients are for atoms at rest. Vzz is the tensor's principal value of largest size. A coupling is the size of eQVzz/h, for the isotope's tabulated quadrupole moment Q (Stone, IAEA, INDC(NDS)-0833, 2021). A site's number counts its element's sites in the structure's order.", "Spin–orbit coupling is left out, which can move the gradients at and beside Hf. In our tests it moved some heavy elements' by next to nothing, and Bi's in Bi₂Se₃ by over half.", "The remaining notes are on the crystal's structure and ground state.", "r²SCAN puts Cu's and Ag's filled d levels too high, so such a compound's gap is typically 1 to 2 eV too narrow, and can close."], "caution": "Some of these results are doubtful; see the notes after them.", "values": {"sites": {"Ag1": {"Vzz_1e21_V_per_m2": 7.7, "asymmetry": 0.0}, "Ag2": {"Vzz_1e21_V_per_m2": 4.34, "asymmetry": 0.0}, "Ag3": {"Vzz_1e21_V_per_m2": -0.062, "asymmetry": 0.0}, "Hf": {"Vzz_1e21_V_per_m2": -17.2, "asymmetry": 0.64, "isotope": "177Hf", "quadrupole_coupling_size_MHz": 1404, "highest_NQR_line_MHz": 288}, "O": {"Vzz_1e21_V_per_m2": -0.067, "asymmetry": 0.0, "Vzz_axis": "along c", "isotope": "17O", "quadrupole_coupling_size_MHz": 0.041, "highest_NQR_line_MHz": 0.012}, "F1": {"Vzz_1e21_V_per_m2": 5.75, "asymmetry": 0.84}, "F2": {"Vzz_1e21_V_per_m2": 8.97, "asymmetry": 0.32}, "F3": {"Vzz_1e21_V_per_m2": -5.89, "asymmetry": 0.68}, "F4": {"Vzz_1e21_V_per_m2": -6.77, "asymmetry": 0.29}}}, "structure": {"cell": {"a": 7.605, "c": 27.001}, "sites": [["Ag", "3a", 0, 0, 0], ["Ag", "3b", 0, 0, 0.5], ["Ag", "6c", 0, 0, 0.134], ["Hf", "18h", 0.1515, 0.8485, 0.2671], ["O", "6c", 0, 0, 0.2833], ["F", "18f", 0.347, 0, 0], ["F", "18h", 0.1119, 0.8881, 0.5877], ["F", "18h", 0.1433, 0.8567, 0.194], ["F", "18h", 0.1606, 0.8394, 0.9185]], "relaxed_in": "r²SCAN", "starting_structure": "a guess, made by putting other elements into another crystal's structure, and relaxing or resizing it with learned potentials"}, "ground_state": {"method": "r²SCAN", "program": "dft", "energy_above_hull_meV_per_atom": 0, "magnetic_order": "none"}, "notes_on_the_results": {"notes": ["By Löwdin's projections, O's p orbital along the axis of Vzz holds 1.68 electrons, and the two across it 1.65 each on average. These counts move charge from anions to cations, so they compare only between sites with like neighbours, and to about 0.03 electron. In our tests an imbalance of under 0.2 electron followed the gradient poorly.", "Where the asymmetry is near 1, Vzz's sign and axis say little."]}, "run_times": {"this_property": ["r²SCAN single point with electric field gradients (36 atoms, 108 k-points): 21 s on 16 vCPUs (Intel Xeon).", "r²SCAN single point (36 atoms, 108 k-points): 17 s on 16 vCPUs (AMD EPYC).", "Together these used 10 vCPU-minutes."]}}